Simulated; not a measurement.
{"series": "Wet etching by H₃PO₄, with 3 further water molecules: M(OH)₂(H₂O)–NHM(OH)₂(H₂O)", "what_changes": "the element M", "about": "These values are gathered from the members' own records, and the series may have further members that aren't given here. A pair of members is compared in the methods that have both. The methods disagree on it if two put it in opposite orders, each by more than any stated margin, and it's otherwise too close to tell if one is within that margin. Signs are counted likewise. A percentage is null where the mean size is within the margin. Agreement between methods doesn't show that they're right.", "quantities": [{"quantity": "the free-energy barrier at 25 °C, in kJ/mol, as the largest rise from the separate reactants, their complex or an intermediate", "methods_and_checks": ["Each cluster is a free molecule, whose name gives the bond that breaks after a dash, or as atoms 1 and 2 of its SMILES, and one step's rate isn't a film's etch rate. The functionals' values are def2-TZVPD single points by PySCF 2.15.1, in SMD water unless another continuum is named, on B3LYP-D4's structures, which a learned potential proposed, and with B3LYP-D4's vibrations. Any CCSD(T) is Psi4 1.11's DLPNO, with MP2's correction to the basis limit and ωB97M-V's solvation. The separate reactants are the cluster alone, and the etchant with its waters, each at 1 mol/L but for water, which is pure. Every method's barrier is along the path whose top is the lowest found by ωB97M-V, though it may start from a minimum beside that path, and every method's highest free energy is on that same path, which needn't be the lowest by the other methods. These calculations missed their check against measurements. ωB97M-V's barriers are 13 kJ/mol (17%) off on average for molecules in water, and order 49 of 53 clearly different pairs rightly, but its differences are about as far off as the measured ones are large. Against films' etch rates it's 27 kJ/mol (30%) off for Si, Ge and their compounds, and 44 (54%) too low for metals' oxides. It orders only 24 of 35 clear pairs of films rightly, and wrongly makes nitride faster than silica in dilute HF, and Ge slower than Si in H₂O₂.", "A metal starts with at most four neighbours here, fewer than it has in many solids, and so may react far more easily than its film. Its levels include its uptake of water, which is taken to be fast, so they aren't like for like with a nonmetal's. It can take up only the case's own few waters, which it shares with any second metal, so it may still have too few."], "members": [{"member": "Al(OH)₂(H₂O)–NHAl(OH)₂(H₂O)", "note": "Binding first. The cluster's form has NH₂(Al)(Al) and OH(Al) in place of the named form's NH(Al)(Al) and OH₂(Al), since none was found that is clearly lower by ωB97M-V.", "ωB97M-V": 58.4, "PBE0-D3(BJ)": 50.1, "r²SCAN-D4": 53.8, "LC-ωPBE-D3(BJ)": 60.7, "ωB97M-V in C-PCM": 60.0}, {"member": "Ga(OH)₂(H₂O)–NHGa(OH)₂(H₂O)", "note": "Binding first. The cluster's form has NH₂(Ga)(Ga) and OH(Ga) in place of the named form's NH(Ga)(Ga) and OH₂(Ga), since none was found that is clearly lower by ωB97M-V.", "ωB97M-V": 69.5, "PBE0-D3(BJ)": 65.9, "r²SCAN-D4": 68.1, "LC-ωPBE-D3(BJ)": 69.7, "ωB97M-V in C-PCM": 75.9}, {"member": "In(OH)₂(H₂O)–NHIn(OH)₂(H₂O)", "note": "Binding first. The cluster's form has NH₂(In)(In) and OH(In) in place of the named form's NH(In)(In) and OH₂(In), since none was found that is clearly lower by ωB97M-V.", "ωB97M-V": 76.6, "PBE0-D3(BJ)": 72.5, "r²SCAN-D4": 73.8, "LC-ωPBE-D3(BJ)": 80.4, "ωB97M-V in C-PCM": 82.7}, {"member": "Sc(OH)₂(H₂O)–NHSc(OH)₂(H₂O)", "note": "Binding first. The cluster's form has NH₂(Sc)(Sc) and OH(Sc) in place of the named form's NH(Sc)(Sc) and OH₂(Sc), since none was found that is clearly lower by ωB97M-V.", "ωB97M-V": 66.3, "PBE0-D3(BJ)": 63.3, "r²SCAN-D4": 58.2, "LC-ωPBE-D3(BJ)": 67.1, "ωB97M-V in C-PCM": 65.1}], "agreement": {"margin": 4.0, "all methods": {"on_each_member's_sign": {"agree": 4, "disagree": 0}, "on_each_pair's_order": {"agree": 5, "disagree": 0, "too_close_to_tell": 1}}, "PBE0-D3(BJ) against ωB97M-V": {"on_each_member's_sign": {"agree": 4, "disagree": 0}, "on_each_pair's_order": {"agree": 5, "disagree": 0, "too_close_to_tell": 1}, "mean_difference": -4.75, "mean_absolute_difference_as_percent_of_the_mean_size": 7.0, "mean_absolute_difference_in_changes_between_members_as_percent_of_their_mean_size": 28.4}, "r²SCAN-D4 against ωB97M-V": {"on_each_member's_sign": {"agree": 4, "disagree": 0}, "on_each_pair's_order": {"agree": 5, "disagree": 0, "too_close_to_tell": 1}, "mean_difference": -4.22, "mean_absolute_difference_as_percent_of_the_mean_size": 6.2, "mean_absolute_difference_in_changes_between_members_as_percent_of_their_mean_size": 37.9}, "LC-ωPBE-D3(BJ) against ωB97M-V": {"on_each_member's_sign": {"agree": 4, "disagree": 0}, "on_each_pair's_order": {"agree": 5, "disagree": 0, "too_close_to_tell": 1}, "mean_difference": 1.78, "mean_absolute_difference_as_percent_of_the_mean_size": 2.6, "mean_absolute_difference_in_changes_between_members_as_percent_of_their_mean_size": 21.3}, "ωB97M-V in C-PCM against ωB97M-V": {"on_each_member's_sign": {"agree": 4, "disagree": 0}, "on_each_pair's_order": {"agree": 5, "disagree": 0, "too_close_to_tell": 1}, "mean_difference": 3.23, "mean_absolute_difference_as_percent_of_the_mean_size": 5.6, "mean_absolute_difference_in_changes_between_members_as_percent_of_their_mean_size": 47.2}}}, {"quantity": "the path's highest free energy above the separate reactants at 25 °C, in kJ/mol", "methods_and_checks": ["Each cluster is a free molecule, whose name gives the bond that breaks after a dash, or as atoms 1 and 2 of its SMILES, and one step's rate isn't a film's etch rate. The functionals' values are def2-TZVPD single points by PySCF 2.15.1, in SMD water unless another continuum is named, on B3LYP-D4's structures, which a learned potential proposed, and with B3LYP-D4's vibrations. Any CCSD(T) is Psi4 1.11's DLPNO, with MP2's correction to the basis limit and ωB97M-V's solvation. The separate reactants are the cluster alone, and the etchant with its waters, each at 1 mol/L but for water, which is pure. Every method's barrier is along the path whose top is the lowest found by ωB97M-V, though it may start from a minimum beside that path, and every method's highest free energy is on that same path, which needn't be the lowest by the other methods. These calculations missed their check against measurements. ωB97M-V's barriers are 13 kJ/mol (17%) off on average for molecules in water, and order 49 of 53 clearly different pairs rightly, but its differences are about as far off as the measured ones are large. Against films' etch rates it's 27 kJ/mol (30%) off for Si, Ge and their compounds, and 44 (54%) too low for metals' oxides. It orders only 24 of 35 clear pairs of films rightly, and wrongly makes nitride faster than silica in dilute HF, and Ge slower than Si in H₂O₂.", "A metal starts with at most four neighbours here, fewer than it has in many solids, and so may react far more easily than its film. Its levels include its uptake of water, which is taken to be fast, so they aren't like for like with a nonmetal's. It can take up only the case's own few waters, which it shares with any second metal, so it may still have too few."], "members": [{"member": "Al(OH)₂(H₂O)–NHAl(OH)₂(H₂O)", "ωB97M-V": -3.1, "PBE0-D3(BJ)": -6.2, "r²SCAN-D4": -15.2, "LC-ωPBE-D3(BJ)": -1.3, "ωB97M-V in C-PCM": -14.6}, {"member": "Ga(OH)₂(H₂O)–NHGa(OH)₂(H₂O)", "ωB97M-V": 17.0, "PBE0-D3(BJ)": 11.1, "r²SCAN-D4": 7.5, "LC-ωPBE-D3(BJ)": 18.1, "ωB97M-V in C-PCM": 17.7}, {"member": "In(OH)₂(H₂O)–NHIn(OH)₂(H₂O)", "ωB97M-V": -36.4, "PBE0-D3(BJ)": -30.2, "r²SCAN-D4": -49.5, "LC-ωPBE-D3(BJ)": -30.0, "ωB97M-V in C-PCM": -44.5}, {"member": "Sc(OH)₂(H₂O)–NHSc(OH)₂(H₂O)", "ωB97M-V": -96.0, "PBE0-D3(BJ)": -82.7, "r²SCAN-D4": -102.6, "LC-ωPBE-D3(BJ)": -91.5, "ωB97M-V in C-PCM": -105.4}], "agreement": {"margin": 4.0, "all methods": {"on_each_member's_sign": {"agree": 3, "disagree": 0, "too_close_to_tell": 1}, "on_each_pair's_order": {"agree": 6, "disagree": 0}}, "PBE0-D3(BJ) against ωB97M-V": {"on_each_member's_sign": {"agree": 3, "disagree": 0, "too_close_to_tell": 1}, "on_each_pair's_order": {"agree": 6, "disagree": 0}, "mean_difference": 2.62, "mean_absolute_difference_as_percent_of_the_mean_size": 18.7, "mean_absolute_difference_in_changes_between_members_as_percent_of_their_mean_size": 18.0}, "r²SCAN-D4 against ωB97M-V": {"on_each_member's_sign": {"agree": 3, "disagree": 0, "too_close_to_tell": 1}, "on_each_pair's_order": {"agree": 6, "disagree": 0}, "mean_difference": -10.3, "mean_absolute_difference_as_percent_of_the_mean_size": 27.1, "mean_absolute_difference_in_changes_between_members_as_percent_of_their_mean_size": 5.9}, "LC-ωPBE-D3(BJ) against ωB97M-V": {"on_each_member's_sign": {"agree": 3, "disagree": 0, "too_close_to_tell": 1}, "on_each_pair's_order": {"agree": 6, "disagree": 0}, "mean_difference": 3.45, "mean_absolute_difference_as_percent_of_the_mean_size": 9.0, "mean_absolute_difference_in_changes_between_members_as_percent_of_their_mean_size": 5.0}, "ωB97M-V in C-PCM against ωB97M-V": {"on_each_member's_sign": {"agree": 3, "disagree": 0, "too_close_to_tell": 1}, "on_each_pair's_order": {"agree": 6, "disagree": 0}, "mean_difference": -7.08, "mean_absolute_difference_as_percent_of_the_mean_size": 19.5, "mean_absolute_difference_in_changes_between_members_as_percent_of_their_mean_size": 10.2}}}, {"quantity": "the free energy of the whole reaction with the neutral reagent, between separate molecules with no explicit water at 25 °C, in kJ/mol", "methods_and_checks": ["Each cluster is a free molecule, whose name gives the bond that breaks after a dash, or as atoms 1 and 2 of its SMILES, and one step's rate isn't a film's etch rate. The functionals' values are def2-TZVPD single points by PySCF 2.15.1, in SMD water unless another continuum is named, on B3LYP-D4's structures, which a learned potential proposed, and with B3LYP-D4's vibrations. Any CCSD(T) is Psi4 1.11's DLPNO, with MP2's correction to the basis limit and ωB97M-V's solvation. The separate reactants are the cluster alone, and the etchant with its waters, each at 1 mol/L but for water, which is pure.", "Against eight measured equilibria, ωB97M-V's net reactions are 28 kJ/mol (109%) too favourable for the four in which HF replaces a borate's OH, and 6 (47%) off on average for the rest."], "members": [{"member": "Al(OH)₂(H₂O)–NHAl(OH)₂(H₂O)", "note": "The form of [OH][Al]([OH])(<-[OH2])[NH][Al]([OH])([OH])<-[OH2] that is used has NH₂(Al)(Al) and OH(Al) in place of the named form's NH(Al)(Al) and OH₂(Al), since none was found that is clearly lower by ωB97M-V. The form of [NH2][Al]([OH])([OH])<-[OH2] that is used has NH₃(Al) and OH(Al) in place of the named form's NH₂(Al) and OH₂(Al), since none was found that is clearly lower by ωB97M-V.", "ωB97M-V": -73.1, "PBE0-D3(BJ)": -68.0, "r²SCAN-D4": -70.6, "LC-ωPBE-D3(BJ)": -70.5, "CCSD(T)": -77.5, "ωB97M-V in C-PCM": -72.9}, {"member": "Ga(OH)₂(H₂O)–NHGa(OH)₂(H₂O)", "note": "The form of [OH][Ga]([OH])(<-[OH2])[NH][Ga]([OH])([OH])<-[OH2] that is used has NH₂(Ga)(Ga) and OH(Ga) in place of the named form's NH(Ga)(Ga) and OH₂(Ga), since none was found that is clearly lower by ωB97M-V. The form of [NH2][Ga]([OH])([OH])<-[OH2] that is used has NH₃(Ga) and OH(Ga) in place of the named form's NH₂(Ga) and OH₂(Ga), since none was found that is clearly lower by ωB97M-V.", "ωB97M-V": -48.5, "PBE0-D3(BJ)": -45.5, "r²SCAN-D4": -45.5, "LC-ωPBE-D3(BJ)": -48.8, "CCSD(T)": -50.1, "ωB97M-V in C-PCM": -45.3}, {"member": "In(OH)₂(H₂O)–NHIn(OH)₂(H₂O)", "note": "The form of [OH][In]([OH])(<-[OH2])[NH][In]([OH])([OH])<-[OH2] that is used has NH₂(In)(In) and OH(In) in place of the named form's NH(In)(In) and OH₂(In), since none was found that is clearly lower by ωB97M-V. The form of [NH2][In]([OH])([OH])<-[OH2] that is used has NH₃(In) and OH(In) in place of the named form's NH₂(In) and OH₂(In), since none was found that is clearly lower by ωB97M-V.", "ωB97M-V": -49.7, "PBE0-D3(BJ)": -46.3, "r²SCAN-D4": -48.0, "LC-ωPBE-D3(BJ)": -50.5, "CCSD(T)": -50.4, "ωB97M-V in C-PCM": -37.2}, {"member": "Sc(OH)₂(H₂O)–NHSc(OH)₂(H₂O)", "note": "The form of [OH][Sc]([OH])(<-[OH2])[NH][Sc]([OH])([OH])<-[OH2] that is used has NH₂(Sc)(Sc) and OH(Sc) in place of the named form's NH(Sc)(Sc) and OH₂(Sc), since none was found that is clearly lower by ωB97M-V. The form of [NH2][Sc]([OH])([OH])<-[OH2] that is used has NH₃(Sc) and OH(Sc) in place of the named form's NH₂(Sc) and OH₂(Sc), since none was found that is clearly lower by ωB97M-V.", "ωB97M-V": -106.3, "PBE0-D3(BJ)": -103.3, "r²SCAN-D4": -105.3, "LC-ωPBE-D3(BJ)": -108.5, "CCSD(T)": -107.6, "ωB97M-V in C-PCM": -97.1}], "agreement": {"margin": 4.0, "all methods": {"on_each_member's_sign": {"agree": 4, "disagree": 0}, "on_each_pair's_order": {"agree": 5, "disagree": 0, "too_close_to_tell": 1}}, "PBE0-D3(BJ) against ωB97M-V": {"on_each_member's_sign": {"agree": 4, "disagree": 0}, "on_each_pair's_order": {"agree": 5, "disagree": 0, "too_close_to_tell": 1}, "mean_difference": 3.62, "mean_absolute_difference_as_percent_of_the_mean_size": 5.2, "mean_absolute_difference_in_changes_between_members_as_percent_of_their_mean_size": 3.4}, "r²SCAN-D4 against ωB97M-V": {"on_each_member's_sign": {"agree": 4, "disagree": 0}, "on_each_pair's_order": {"agree": 5, "disagree": 0, "too_close_to_tell": 1}, "mean_difference": 2.05, "mean_absolute_difference_as_percent_of_the_mean_size": 3.0, "mean_absolute_difference_in_changes_between_members_as_percent_of_their_mean_size": 3.5}, "LC-ωPBE-D3(BJ) against ωB97M-V": {"on_each_member's_sign": {"agree": 4, "disagree": 0}, "on_each_pair's_order": {"agree": 5, "disagree": 0, "too_close_to_tell": 1}, "mean_difference": -0.175, "mean_absolute_difference_as_percent_of_the_mean_size": 2.1, "mean_absolute_difference_in_changes_between_members_as_percent_of_their_mean_size": 7.6}, "CCSD(T) against ωB97M-V": {"on_each_member's_sign": {"agree": 4, "disagree": 0}, "on_each_pair's_order": {"agree": 5, "disagree": 0, "too_close_to_tell": 1}, "mean_difference": -2.0, "mean_absolute_difference_as_percent_of_the_mean_size": 2.9, "mean_absolute_difference_in_changes_between_members_as_percent_of_their_mean_size": 5.8}, "ωB97M-V in C-PCM against ωB97M-V": {"on_each_member's_sign": {"agree": 4, "disagree": 0}, "on_each_pair's_order": {"agree": 5, "disagree": 0, "too_close_to_tell": 1}, "mean_difference": 6.27, "mean_absolute_difference_as_percent_of_the_mean_size": 9.0, "mean_absolute_difference_in_changes_between_members_as_percent_of_their_mean_size": 21.8}}}]}